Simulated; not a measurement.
{"material": "amorphous Hf₀.₈Sc₀.₂O₁.₃₈N₀.₃₅ on GaN", "family": "amorphous insulators on GaN and silicon carbide", "design": {"channel": "GaN", "host": "Hf", "guest": "Sc", "share": 0.2, "nitrogen": 0.2}, "what": "one periodic stack of amorphous Hf₀.₈Sc₀.₂O₁.₃₈N₀.₃₅ and GaN(0001), with two interfaces", "formula": "Ga120Hf32Sc8H18N136O61", "method": "Quenched from the melt with the learned potential PET-MAD, and partly relaxed in r²SCAN with the channel's inner planes held. The barriers use this stack's line-up, HSE06 edges for the channel, and dielectric-dependent PBE0 edges for the vibrating glass. The channel is two mirrored halves, whose backs are capped with hydrogen and face each other across a gap.", "check_against_measurements": {"summary": "Barriers for holes were compared with 18 photoemission values from three groups, mostly of simple oxides on GaN. A change of insulator within one group's values was 0.63 eV off, against 1.03 eV for predicting no change, but among the metal oxides alone it was hardly better than predicting no change. Barriers for electrons failed the same check (1.6 eV off, no better than no change), and oxynitrides, the interface's own dipole and the other properties are unchecked.", "properties": {"barrier for holes": {"bar": "missed, with an error in a change of 0.63 eV, where 0.5 was allowed and predicting no change gives 1.03", "least_change_taken_as_resolved": "0.65 eV"}}, "failed": {"barrier for electrons": "an error in a change of 1.63 eV, against a bar of 0.50 and 1.60 for predicting no change"}}, "known_limit": "Against 12 measured cases on GaN and SiC, ten of this method's conduction edges were within about 0.8 eV, as often high as low. MgO's was about 3 eV too low, and that of an oxide of Al and Ti 1.5 eV too high. So a change in the barrier for electrons between insulators was no better than predicting none.", "caveats": ["By our own rule, a cell is partly crystallised if its cations' strongest Bragg peak is over half a perfect crystal's. Glassy ones have 0.15 to 0.4 of it, and some lie between.", "The hybrid's gaps of these glasses can miss those of real films by about 2 eV either way. Silica's is 9.9 eV against a measured 8.9 (Afanas'ev and Stesmans, 2000), and MgO's barriers on GaN are 2.3 eV for holes and 0.1 for electrons, against a measured 1.2 and 2.8 (Supardan and colleagues, 2019)."], "against_photoemission": "This very pair wasn't compared. In the check's HfO₂ on GaN, the barrier for holes is 0.31 eV above the median of 2 series of measurements (whose values span 1.3 eV). Nitrogen moves the valence edge, and this design may miss by another amount.", "quench_ps": 13.8, "partly_crystallised": false, "strongest_bragg_peak_of_the_cations": 0.256, "barriers_ev": {"electrons": 1.48, "holes": 0.009}, "r2scan_gap_at_one_k_point_ev": 1.801, "largest_force_left_ev_angstrom": 0.128, "structure_from_learned_potential": {"lattice_angstrom": [[9.567, 5.524, 0.0], [-9.567, 5.524, 0.0], [0.0, 0.0, 44.572]], "sites_fractional": [["Ga", 0.9949, 0.4959, 0.629], ["Ga", 0.1611, 0.8287, 0.6303], ["Ga", 0.9983, 0.9992, 0.6282], ["Ga", 0.159, 0.3287, 0.6301], ["Ga", 0.3307, 0.6636, 0.6299], ["Ga", 0.3331, 0.1646, 0.6276], ["Ga", 0.4995, 0.5027, 0.629], ["Ga", 0.6653, 0.8354, 0.6305], ["Ga", 0.4963, 0.9986, 0.6294], ["Ga", 0.6664, 0.3345, 0.6283], ["Ga", 0.8306, 0.6672, 0.6278], ["Ga", 0.8261, 0.1659, 0.6314], ["N", 0.1636, 0.6634, 0.6161], ["N", 0.3278, 0.9945, 0.6152], ["N", 0.166, 0.1669, 0.6155], ["N", 0.3285, 0.4953, 0.6158], ["N", 0.4966, 0.8309, 0.6156], ["N", 0.4986, 0.3353, 0.615], ["N", 0.6648, 0.6689, 0.6149], ["N", 0.8314, 0.0014, 0.6155], ["N", 0.6601, 0.1653, 0.6145], ["N", 0.8332, 0.5016, 0.6146], ["N", 0.9991, 0.8329, 0.6146], ["N", 0.9944, 0.3302, 0.6153], ["Ga", 0.1665, 0.6664, 0.5715], ["Ga", 0.3328, 0.9987, 0.5711], ["Ga", 0.1666, 0.1671, 0.5711], ["Ga", 0.3325, 0.4992, 0.5715], ["Ga", 0.4998, 0.833, 0.5715], ["Ga", 0.5002, 0.3339, 0.571], ["Ga", 0.6664, 0.6673, 0.571], ["Ga", 0.8327, 0.0004, 0.5715], ["Ga", 0.666, 0.1663, 0.5711], ["Ga", 0.8336, 0.5002, 0.5708], ["Ga", 0.0005, 0.8335, 0.5709], ["Ga", 0.9989, 0.3325, 0.5714], ["N", 0.0, 0.5, 0.5569], ["N", 0.1667, 0.8333, 0.5569], ["N", 0.0, 0.0, 0.5569], ["N", 0.1667, 0.3333, 0.5569], ["N", 0.3333, 0.6667, 0.5569], ["N", 0.3333, 0.1667, 0.5569], ["N", 0.5, 0.5, 0.5569], ["N", 0.6667, 0.8333, 0.5569], ["N", 0.5, 0.0, 0.5569], ["N", 0.6667, 0.3333, 0.5569], ["N", 0.8333, 0.6667, 0.5569], ["N", 0.8333, 0.1667, 0.5569], ["Ga", 0.0, 0.5, 0.513], ["Ga", 0.1667, 0.8333, 0.513], ["Ga", 0.0, 0.0, 0.513], ["Ga", 0.1667, 0.3333, 0.513], ["Ga", 0.3333, 0.6667, 0.513], ["Ga", 0.3333, 0.1667, 0.513], ["Ga", 0.5, 0.5, 0.513], ["Ga", 0.6667, 0.8333, 0.513], ["Ga", 0.5, 0.0, 0.513], ["Ga", 0.6667, 0.3333, 0.513], ["Ga", 0.8333, 0.6667, 0.513], ["Ga", 0.8333, 0.1667, 0.513], ["N", 0.1667, 0.6667, 0.4986], ["N", 0.3333, 1.0, 0.4986], ["N", 0.1667, 0.1667, 0.4986], ["N", 0.3333, 0.5, 0.4986], ["N", 0.5, 0.8333, 0.4986], ["N", 0.5, 0.3333, 0.4986], ["N", 0.6667, 0.6667, 0.4986], ["N", 0.8333, 1.0, 0.4986], ["N", 0.6667, 0.1667, 0.4986], ["N", 0.8333, 0.5, 0.4986], ["N", 0.0, 0.8333, 0.4986], ["N", 1.0, 0.3333, 0.4986], ["Ga", 0.1667, 0.6667, 0.4547], ["Ga", 0.3333, 1.0, 0.4547], ["Ga", 0.1667, 0.1667, 0.4547], ["Ga", 0.3333, 0.5, 0.4547], ["Ga", 0.5, 0.8333, 0.4547], ["Ga", 0.5, 0.3333, 0.4547], ["Ga", 0.6667, 0.6667, 0.4547], ["Ga", 0.8333, 1.0, 0.4547], ["Ga", 0.6667, 0.1667, 0.4547], ["Ga", 0.8333, 0.5, 0.4547], ["Ga", 0.0, 0.8333, 0.4547], ["Ga", 1.0, 0.3333, 0.4547], ["N", 0.0, 0.5, 0.4403], ["N", 0.1667, 0.8333, 0.4403], ["N", 0.0, 0.0, 0.4403], ["N", 0.1667, 0.3333, 0.4403], ["N", 0.3333, 0.6667, 0.4403], ["N", 0.3333, 0.1667, 0.4403], ["N", 0.5, 0.5, 0.4403], ["N", 0.6667, 0.8333, 0.4403], ["N", 0.5, 0.0, 0.4403], ["N", 0.6667, 0.3333, 0.4403], ["N", 0.8333, 0.6667, 0.4403], ["N", 0.8333, 0.1667, 0.4403], ["Ga", 0.0, 0.5, 0.3964], ["Ga", 0.1667, 0.8333, 0.3964], ["Ga", 0.0, 0.0, 0.3964], ["Ga", 0.1667, 0.3333, 0.3964], ["Ga", 0.3333, 0.6667, 0.3964], ["Ga", 0.3333, 0.1667, 0.3964], ["Ga", 0.5, 0.5, 0.3964], ["Ga", 0.6667, 0.8333, 0.3964], ["Ga", 0.5, 0.0, 0.3964], ["Ga", 0.6667, 0.3333, 0.3964], ["Ga", 0.8333, 0.6667, 0.3964], ["Ga", 0.8333, 0.1667, 0.3964], ["N", 0.1667, 0.6667, 0.3821], ["N", 0.3333, 1.0, 0.3821], ["N", 0.1667, 0.1667, 0.3821], ["N", 0.3333, 0.5, 0.3821], ["N", 0.5, 0.8333, 0.3821], ["N", 0.5, 0.3333, 0.3821], ["N", 0.6667, 0.6667, 0.3821], ["N", 0.8333, 1.0, 0.3821], ["N", 0.6667, 0.1667, 0.3821], ["N", 0.8333, 0.5, 0.3821], ["N", 0.0, 0.8333, 0.3821], ["N", 1.0, 0.3333, 0.3821], ["H", 0.3333, 1.0, 0.3592], ["H", 0.1667, 0.1667, 0.3592], ["H", 0.3333, 0.5, 0.3592], ["H", 0.5, 0.8333, 0.3592], ["H", 0.6667, 0.6667, 0.3592], ["H", 0.6667, 0.1667, 0.3592], ["H", 0.8333, 0.5, 0.3592], ["H", 0.0, 0.8333, 0.3592], ["H", 1.0, 0.3333, 0.3592], ["Ga", 0.0027, 0.5046, 0.9998], ["Ga", 0.1726, 0.8379, 0.0013], ["Ga", 0.9966, 0.9987, 0.9988], ["Ga", 0.1706, 0.3337, 0.9992], ["Ga", 0.3303, 0.6642, 0.0021], ["Ga", 0.3344, 0.1685, 0.0022], ["Ga", 0.5011, 0.5011, 0.0001], ["Ga", 0.664, 0.8298, 0.001], ["Ga", 0.5061, 0.0047, 0.0019], ["Ga", 0.6723, 0.3343, 0.0004], ["Ga", 0.8358, 0.6666, 0.0012], ["Ga", 0.84, 0.1712, 0.0015], ["N", 0.1673, 0.6696, 0.0152], ["N", 0.3382, 0.0037, 0.0152], ["N", 0.1641, 0.1645, 0.014], ["N", 0.3334, 0.4986, 0.0149], ["N", 0.4988, 0.8335, 0.0142], ["N", 0.5042, 0.3355, 0.0139], ["N", 0.6666, 0.6653, 0.0151], ["N", 0.831, 0.9988, 0.0143], ["N", 0.6725, 0.1689, 0.0154], ["N", 0.8362, 0.5002, 0.0153], ["N", 0.0048, 0.8374, 0.0139], ["N", 0.0073, 0.3394, 0.0139], ["Ga", 0.1662, 0.6667, 0.0588], ["Ga", 0.3338, 0.0003, 0.0589], ["Ga", 0.1656, 0.1661, 0.0582], ["Ga", 0.3332, 0.4992, 0.0585], ["Ga", 0.5001, 0.8334, 0.0585], ["Ga", 0.5013, 0.3343, 0.0582], ["Ga", 0.6665, 0.6661, 0.0586], ["Ga", 0.8332, 0.9997, 0.0583], ["Ga", 0.6678, 0.1674, 0.0589], ["Ga", 0.8339, 0.5, 0.0586], ["Ga", 0.0007, 0.8343, 0.0581], ["Ga", 0.0016, 0.3349, 0.0581], ["N", 0.0, 0.5, 0.0726], ["N", 0.1667, 0.8333, 0.0726], ["N", 0.0, 0.0, 0.0726], ["N", 0.1667, 0.3333, 0.0726], ["N", 0.3333, 0.6667, 0.0726], ["N", 0.3333, 0.1667, 0.0726], ["N", 0.5, 0.5, 0.0726], ["N", 0.6667, 0.8333, 0.0726], ["N", 0.5, 0.0, 0.0726], ["N", 0.6667, 0.3333, 0.0726], ["N", 0.8333, 0.6667, 0.0726], ["N", 0.8333, 0.1667, 0.0726], ["Ga", 0.0, 0.5, 0.1165], ["Ga", 0.1667, 0.8333, 0.1165], ["Ga", 0.0, 0.0, 0.1165], ["Ga", 0.1667, 0.3333, 0.1165], ["Ga", 0.3333, 0.6667, 0.1165], ["Ga", 0.3333, 0.1667, 0.1165], ["Ga", 0.5, 0.5, 0.1165], ["Ga", 0.6667, 0.8333, 0.1165], ["Ga", 0.5, 0.0, 0.1165], ["Ga", 0.6667, 0.3333, 0.1165], ["Ga", 0.8333, 0.6667, 0.1165], ["Ga", 0.8333, 0.1667, 0.1165], ["N", 0.1667, 0.6667, 0.1309], ["N", 0.3333, 1.0, 0.1309], ["N", 0.1667, 0.1667, 0.1309], ["N", 0.3333, 0.5, 0.1309], ["N", 0.5, 0.8333, 0.1309], ["N", 0.5, 0.3333, 0.1309], ["N", 0.6667, 0.6667, 0.1309], ["N", 0.8333, 1.0, 0.1309], ["N", 0.6667, 0.1667, 0.1309], ["N", 0.8333, 0.5, 0.1309], ["N", 0.0, 0.8333, 0.1309], ["N", 1.0, 0.3333, 0.1309], ["Ga", 0.1667, 0.6667, 0.1748], ["Ga", 0.3333, 1.0, 0.1748], ["Ga", 0.1667, 0.1667, 0.1748], ["Ga", 0.3333, 0.5, 0.1748], ["Ga", 0.5, 0.8333, 0.1748], ["Ga", 0.5, 0.3333, 0.1748], ["Ga", 0.6667, 0.6667, 0.1748], ["Ga", 0.8333, 1.0, 0.1748], ["Ga", 0.6667, 0.1667, 0.1748], ["Ga", 0.8333, 0.5, 0.1748], ["Ga", 0.0, 0.8333, 0.1748], ["Ga", 1.0, 0.3333, 0.1748], ["N", 0.0, 0.5, 0.1892], ["N", 0.1667, 0.8333, 0.1892], ["N", 0.0, 0.0, 0.1892], ["N", 0.1667, 0.3333, 0.1892], ["N", 0.3333, 0.6667, 0.1892], ["N", 0.3333, 0.1667, 0.1892], ["N", 0.5, 0.5, 0.1892], ["N", 0.6667, 0.8333, 0.1892], ["N", 0.5, 0.0, 0.1892], ["N", 0.6667, 0.3333, 0.1892], ["N", 0.8333, 0.6667, 0.1892], ["N", 0.8333, 0.1667, 0.1892], ["Ga", 0.0, 0.5, 0.2331], ["Ga", 0.1667, 0.8333, 0.2331], ["Ga", 0.0, 0.0, 0.2331], ["Ga", 0.1667, 0.3333, 0.2331], ["Ga", 0.3333, 0.6667, 0.2331], ["Ga", 0.3333, 0.1667, 0.2331], ["Ga", 0.5, 0.5, 0.2331], ["Ga", 0.6667, 0.8333, 0.2331], ["Ga", 0.5, 0.0, 0.2331], ["Ga", 0.6667, 0.3333, 0.2331], ["Ga", 0.8333, 0.6667, 0.2331], ["Ga", 0.8333, 0.1667, 0.2331], ["N", 0.1667, 0.6667, 0.2474], ["N", 0.3333, 1.0, 0.2474], ["N", 0.1667, 0.1667, 0.2474], ["N", 0.3333, 0.5, 0.2474], ["N", 0.5, 0.8333, 0.2474], ["N", 0.5, 0.3333, 0.2474], ["N", 0.6667, 0.6667, 0.2474], ["N", 0.8333, 1.0, 0.2474], ["N", 0.6667, 0.1667, 0.2474], ["N", 0.8333, 0.5, 0.2474], ["N", 0.0, 0.8333, 0.2474], ["N", 1.0, 0.3333, 0.2474], ["H", 0.3333, 1.0, 0.2703], ["H", 0.1667, 0.1667, 0.2703], ["H", 0.3333, 0.5, 0.2703], ["H", 0.5, 0.8333, 0.2703], ["H", 0.6667, 0.6667, 0.2703], ["H", 0.6667, 0.1667, 0.2703], ["H", 0.8333, 0.5, 0.2703], ["H", 0.0, 0.8333, 0.2703], ["H", 1.0, 0.3333, 0.2703], ["O", 0.972, 0.0498, 0.8511], ["Hf", 0.1106, 0.1451, 0.7023], ["Hf", 0.3402, 0.3206, 0.9302], ["Sc", 0.1143, 0.2676, 0.8619], ["Hf", 0.8374, 0.8416, 0.6959], ["O", 0.4779, 0.9794, 0.6717], ["O", 0.2777, 0.4345, 0.8447], ["O", 0.4248, 0.4995, 0.9038], ["O", 0.9791, 0.3562, 0.7247], ["O", 0.8693, 0.3077, 0.7807], ["O", 0.1203, 0.311, 0.6723], ["Hf", 0.7921, 0.1672, 0.8171], ["O", 0.4656, 0.4923, 0.9587], ["O", 0.6764, 0.6966, 0.7237], ["Sc", 0.6397, 0.8487, 0.8042], ["Hf", 0.569, 0.2347, 0.874], ["Hf", 0.7955, 0.9332, 0.8737], ["N", 0.3967, 0.0537, 0.8526], ["O", 0.7264, 0.1337, 0.7312], ["Sc", 0.3877, 0.3395, 0.8225], ["O", 0.694, 0.4738, 0.7841], ["O", 0.866, 0.1957, 0.9599], ["O", 0.519, 0.6844, 0.8377], ["O", 0.2452, 0.8982, 0.9021], ["N", 0.5636, 0.416, 0.8528], ["Hf", 0.326, 0.7306, 0.7505], ["O", 0.8478, 0.6898, 0.6696], ["O", 0.3109, 0.6463, 0.9604], ["O", 0.416, 0.2101, 0.907], ["O", 0.5619, 0.2182, 0.7157], ["N", 0.7525, 0.3255, 0.9029], ["Sc", 0.3898, 0.8732, 0.8738], ["O", 0.4549, 0.747, 0.7847], ["Hf", 0.4952, 0.3352, 0.6921], ["O", 0.0084, 0.6145, 0.9049], ["N", 0.8235, 0.4929, 0.7287], ["O", 0.5134, 0.5131, 0.6715], ["O", 0.0353, 0.3292, 0.8997], ["O", 0.3055, 0.3088, 0.7057], ["O", 0.1945, 0.0396, 0.7206], ["Hf", 0.1792, 0.6925, 0.9327], ["O", 0.3378, 0.1689, 0.9602], ["Sc", 0.314, 0.9803, 0.6939], ["Hf", 0.59, 0.6051, 0.8692], ["Hf", 0.7948, 0.6484, 0.7555], ["N", 0.3199, 0.552, 0.7286], ["N", 0.8517, 0.0435, 0.7921], ["O", 0.6408, 0.7957, 0.9593], ["Hf", 0.7392, 0.4641, 0.8263], ["O", 0.3679, 0.4518, 0.7904], ["N", 0.8327, 0.6638, 0.9598], ["Sc", 0.9206, 0.4002, 0.8722], ["Hf", 0.8299, 0.5095, 0.9333], ["O", 0.9639, 0.2912, 0.8422], ["O", 0.236, 0.1837, 0.843], ["Hf", 0.9749, 0.6544, 0.697], ["N", 0.9549, 0.7895, 0.7256], ["N", 0.6622, 0.8364, 0.6737], ["O", 0.5905, 0.0397, 0.7975], ["O", 0.2623, 0.8758, 0.7897], ["Hf", 0.4695, 0.6611, 0.9331], ["Sc", 0.5959, 0.3091, 0.7564], ["Hf", 0.8139, 0.8033, 0.9358], ["Hf", 0.1295, 0.8863, 0.7547], ["N", 0.9306, 0.5666, 0.8454], ["N", 0.0802, 0.8674, 0.8434], ["O", 0.174, 0.3043, 0.957], ["O", 0.3219, 0.6293, 0.6715], ["O", 0.123, 0.6299, 0.7245], ["N", 0.1702, 0.5827, 0.7859], ["O", 0.0136, 0.5399, 0.9583], ["Hf", 0.6416, 0.996, 0.6951], ["O", 0.5049, 0.8256, 0.7229], ["O", 0.0039, 0.9957, 0.67], ["O", 0.2839, 0.7294, 0.8422], ["N", 0.7103, 0.2787, 0.8402], ["O", 0.5274, 0.0385, 0.96], ["O", 0.4435, 0.2186, 0.7898], ["Hf", 0.3218, 0.5944, 0.816], ["O", 0.1532, 0.8141, 0.6727], ["O", 0.3551, 0.7312, 0.9082], ["O", 0.1151, 0.2354, 0.7458], ["O", 0.1649, 0.1808, 0.9036], ["Hf", 0.3742, 0.0366, 0.9345], ["N", 0.7835, 0.7547, 0.8508], ["Hf", 0.32, 0.3889, 0.7478], ["O", 0.2211, 0.8566, 0.9593], ["Hf", 0.1532, 0.4826, 0.6962], ["O", 0.9872, 0.4921, 0.6727], ["O", 0.3548, 0.1604, 0.6691], ["O", 0.532, 0.0523, 0.9036], ["Hf", 0.2016, 0.0284, 0.8694], ["O", 0.6757, 0.3673, 0.6694], ["Hf", 0.9449, 0.9239, 0.812], ["Hf", 0.7848, 0.3093, 0.7005], ["O", 0.7553, 0.6049, 0.9033], ["O", 0.097, 0.0007, 0.7833], ["O", 0.7024, 0.3315, 0.9593], ["Hf", 0.706, 0.1649, 0.9316], ["O", 0.9572, 0.99, 0.9573], ["N", 0.9802, 0.6823, 0.7782], ["O", 0.8976, 0.0273, 0.7191], ["O", 0.7718, 0.772, 0.7885], ["Hf", 0.0042, 0.1777, 0.9298], ["Hf", 0.9017, 0.1603, 0.7528], ["Hf", 0.9298, 0.7206, 0.8722], ["O", 0.515, 0.4131, 0.7373], ["Hf", 0.9883, 0.5041, 0.7603], ["O", 0.306, 0.8933, 0.7342], ["Hf", 0.4215, 0.0433, 0.8072], ["Hf", 0.5034, 0.665, 0.699], ["N", 0.7853, 0.1677, 0.6718], ["Sc", 0.1094, 0.7116, 0.8159], ["O", 0.8063, 0.0595, 0.9101], ["O", 0.9487, 0.8891, 0.9006], ["O", 0.641, 0.7666, 0.9026], ["O", 0.6854, 0.9774, 0.8454]]}, "structure_after_r2scan": {"lattice_angstrom": [[9.567, 5.524, 0.0], [-9.567, 5.524, 0.0], [0.0, 0.0, 44.572]], "sites_fractional": [["Ga", 0.998, 0.4941, 0.6289], ["Ga", 0.1633, 0.8276, 0.63], ["Ga", 0.0009, 0.9983, 0.6284], ["Ga", 0.1626, 0.3274, 0.6303], ["Ga", 0.3326, 0.662, 0.63], ["Ga", 0.3368, 0.1642, 0.6284], ["Ga", 0.5011, 0.4998, 0.6294], ["Ga", 0.6675, 0.8335, 0.6306], ["Ga", 0.4979, 0.9969, 0.6292], ["Ga", 0.6685, 0.3326, 0.6287], ["Ga", 0.8331, 0.6658, 0.6277], ["Ga", 0.8277, 0.1632, 0.6312], ["N", 0.1659, 0.6621, 0.6157], ["N", 0.3299, 0.9938, 0.6151], ["N", 0.1692, 0.1657, 0.6155], ["N", 0.331, 0.4942, 0.6156], ["N", 0.4984, 0.8293, 0.6155], ["N", 0.5014, 0.334, 0.6149], ["N", 0.6662, 0.6664, 0.615], ["N", 0.8337, 0.9993, 0.6152], ["N", 0.6615, 0.1639, 0.6144], ["N", 0.8354, 0.4998, 0.6146], ["N", 0.0013, 0.8322, 0.6143], ["N", 0.9976, 0.3284, 0.6153], ["Ga", 0.1668, 0.6663, 0.5717], ["Ga", 0.333, 0.9988, 0.5714], ["Ga", 0.1671, 0.167, 0.5715], ["Ga", 0.3328, 0.499, 0.5717], ["Ga", 0.5, 0.8328, 0.5717], ["Ga", 0.5005, 0.3338, 0.5713], ["Ga", 0.6665, 0.6671, 0.5713], ["Ga", 0.833, 0.0001, 0.5717], ["Ga", 0.6661, 0.1662, 0.5713], ["Ga", 0.8338, 0.4999, 0.571], ["Ga", 0.0007, 0.8336, 0.571], ["Ga", 0.9994, 0.3322, 0.5716], ["N", 0.0, 0.5, 0.5569], ["N", 0.1667, 0.8333, 0.5569], ["N", 0.0, 0.0, 0.5569], ["N", 0.1667, 0.3333, 0.5569], ["N", 0.3333, 0.6667, 0.5569], ["N", 0.3333, 0.1667, 0.5569], ["N", 0.5, 0.5, 0.5569], ["N", 0.6667, 0.8333, 0.5569], ["N", 0.5, 0.0, 0.5569], ["N", 0.6667, 0.3333, 0.5569], ["N", 0.8333, 0.6667, 0.5569], ["N", 0.8333, 0.1667, 0.5569], ["Ga", 0.0, 0.5, 0.513], ["Ga", 0.1667, 0.8333, 0.513], ["Ga", 0.0, 0.0, 0.513], ["Ga", 0.1667, 0.3333, 0.513], ["Ga", 0.3333, 0.6667, 0.513], ["Ga", 0.3333, 0.1667, 0.513], ["Ga", 0.5, 0.5, 0.513], ["Ga", 0.6667, 0.8333, 0.513], ["Ga", 0.5, 0.0, 0.513], ["Ga", 0.6667, 0.3333, 0.513], ["Ga", 0.8333, 0.6667, 0.513], ["Ga", 0.8333, 0.1667, 0.513], ["N", 0.1667, 0.6667, 0.4986], ["N", 0.3333, 1.0, 0.4986], ["N", 0.1667, 0.1667, 0.4986], ["N", 0.3333, 0.5, 0.4986], ["N", 0.5, 0.8333, 0.4986], ["N", 0.5, 0.3333, 0.4986], ["N", 0.6667, 0.6667, 0.4986], ["N", 0.8333, 1.0, 0.4986], ["N", 0.6667, 0.1667, 0.4986], ["N", 0.8333, 0.5, 0.4986], ["N", 0.0, 0.8333, 0.4986], ["N", 1.0, 0.3333, 0.4986], ["Ga", 0.1667, 0.6667, 0.4547], ["Ga", 0.3333, 1.0, 0.4547], ["Ga", 0.1667, 0.1667, 0.4547], ["Ga", 0.3333, 0.5, 0.4547], ["Ga", 0.5, 0.8333, 0.4547], ["Ga", 0.5, 0.3333, 0.4547], ["Ga", 0.6667, 0.6667, 0.4547], ["Ga", 0.8333, 1.0, 0.4547], ["Ga", 0.6667, 0.1667, 0.4547], ["Ga", 0.8333, 0.5, 0.4547], ["Ga", 0.0, 0.8333, 0.4547], ["Ga", 1.0, 0.3333, 0.4547], ["N", 0.0, 0.5, 0.4403], ["N", 0.1667, 0.8333, 0.4403], ["N", 0.0, 0.0, 0.4403], ["N", 0.1667, 0.3333, 0.4403], ["N", 0.3333, 0.6667, 0.4403], ["N", 0.3333, 0.1667, 0.4403], ["N", 0.5, 0.5, 0.4403], ["N", 0.6667, 0.8333, 0.4403], ["N", 0.5, 0.0, 0.4403], ["N", 0.6667, 0.3333, 0.4403], ["N", 0.8333, 0.6667, 0.4403], ["N", 0.8333, 0.1667, 0.4403], ["Ga", 0.0, 0.5, 0.3964], ["Ga", 0.1667, 0.8333, 0.3964], ["Ga", 0.0, 0.0, 0.3964], ["Ga", 0.1667, 0.3333, 0.3964], ["Ga", 0.3333, 0.6667, 0.3964], ["Ga", 0.3333, 0.1667, 0.3964], ["Ga", 0.5, 0.5, 0.3964], ["Ga", 0.6667, 0.8333, 0.3964], ["Ga", 0.5, 0.0, 0.3964], ["Ga", 0.6667, 0.3333, 0.3964], ["Ga", 0.8333, 0.6667, 0.3964], ["Ga", 0.8333, 0.1667, 0.3964], ["N", 0.1667, 0.6667, 0.3821], ["N", 0.3333, 1.0, 0.3821], ["N", 0.1667, 0.1667, 0.3821], ["N", 0.3333, 0.5, 0.3821], ["N", 0.5, 0.8333, 0.3821], ["N", 0.5, 0.3333, 0.3821], ["N", 0.6667, 0.6667, 0.3821], ["N", 0.8333, 1.0, 0.3821], ["N", 0.6667, 0.1667, 0.3821], ["N", 0.8333, 0.5, 0.3821], ["N", 0.0, 0.8333, 0.3821], ["N", 1.0, 0.3333, 0.3821], ["H", 0.3333, 1.0, 0.3592], ["H", 0.1667, 0.1667, 0.3592], ["H", 0.3333, 0.5, 0.3592], ["H", 0.5, 0.8333, 0.3592], ["H", 0.6667, 0.6667, 0.3592], ["H", 0.6667, 0.1667, 0.3592], ["H", 0.8333, 0.5, 0.3592], ["H", 0.0, 0.8333, 0.3592], ["H", 1.0, 0.3333, 0.3592], ["Ga", 0.0016, 0.5056, 0.999], ["Ga", 0.1718, 0.8385, 0.0007], ["Ga", 0.9954, 0.9995, 0.9983], ["Ga", 0.1689, 0.3345, 0.9988], ["Ga", 0.3288, 0.6648, 0.0015], ["Ga", 0.3331, 0.1691, 0.0017], ["Ga", 0.4999, 0.5019, 0.9995], ["Ga", 0.6626, 0.8304, 0.0006], ["Ga", 0.5046, 0.0058, 0.0014], ["Ga", 0.6714, 0.3351, 1.0], ["Ga", 0.8343, 0.6675, 0.0001], ["Ga", 0.8383, 0.1718, 0.001], ["N", 0.1661, 0.6702, 0.015], ["N", 0.3371, 0.0045, 0.0151], ["N", 0.163, 0.1655, 0.0138], ["N", 0.3323, 0.4992, 0.0146], ["N", 0.4976, 0.8344, 0.0141], ["N", 0.5031, 0.3362, 0.0137], ["N", 0.6654, 0.666, 0.0149], ["N", 0.8301, 0.9997, 0.0141], ["N", 0.6715, 0.1697, 0.0152], ["N", 0.8356, 0.5016, 0.0149], ["N", 0.0039, 0.8382, 0.0136], ["N", 0.0058, 0.3401, 0.0136], ["Ga", 0.166, 0.6668, 0.0584], ["Ga", 0.3337, 0.0003, 0.0587], ["Ga", 0.1653, 0.1662, 0.0579], ["Ga", 0.333, 0.4993, 0.0582], ["Ga", 0.4999, 0.8335, 0.0582], ["Ga", 0.5012, 0.3345, 0.0579], ["Ga", 0.6664, 0.6661, 0.0583], ["Ga", 0.833, 0.9998, 0.058], ["Ga", 0.6676, 0.1675, 0.0586], ["Ga", 0.8339, 0.5003, 0.0582], ["Ga", 0.0005, 0.8343, 0.0577], ["Ga", 0.0015, 0.3351, 0.0578], ["N", 0.0, 0.5, 0.0726], ["N", 0.1667, 0.8333, 0.0726], ["N", 0.0, 0.0, 0.0726], ["N", 0.1667, 0.3333, 0.0726], ["N", 0.3333, 0.6667, 0.0726], ["N", 0.3333, 0.1667, 0.0726], ["N", 0.5, 0.5, 0.0726], ["N", 0.6667, 0.8333, 0.0726], ["N", 0.5, 0.0, 0.0726], ["N", 0.6667, 0.3333, 0.0726], ["N", 0.8333, 0.6667, 0.0726], ["N", 0.8333, 0.1667, 0.0726], ["Ga", 0.0, 0.5, 0.1165], ["Ga", 0.1667, 0.8333, 0.1165], ["Ga", 0.0, 0.0, 0.1165], ["Ga", 0.1667, 0.3333, 0.1165], ["Ga", 0.3333, 0.6667, 0.1165], ["Ga", 0.3333, 0.1667, 0.1165], ["Ga", 0.5, 0.5, 0.1165], ["Ga", 0.6667, 0.8333, 0.1165], ["Ga", 0.5, 0.0, 0.1165], ["Ga", 0.6667, 0.3333, 0.1165], ["Ga", 0.8333, 0.6667, 0.1165], ["Ga", 0.8333, 0.1667, 0.1165], ["N", 0.1667, 0.6667, 0.1309], ["N", 0.3333, 1.0, 0.1309], ["N", 0.1667, 0.1667, 0.1309], ["N", 0.3333, 0.5, 0.1309], ["N", 0.5, 0.8333, 0.1309], ["N", 0.5, 0.3333, 0.1309], ["N", 0.6667, 0.6667, 0.1309], ["N", 0.8333, 1.0, 0.1309], ["N", 0.6667, 0.1667, 0.1309], ["N", 0.8333, 0.5, 0.1309], ["N", 0.0, 0.8333, 0.1309], ["N", 1.0, 0.3333, 0.1309], ["Ga", 0.1667, 0.6667, 0.1748], ["Ga", 0.3333, 1.0, 0.1748], ["Ga", 0.1667, 0.1667, 0.1748], ["Ga", 0.3333, 0.5, 0.1748], ["Ga", 0.5, 0.8333, 0.1748], ["Ga", 0.5, 0.3333, 0.1748], ["Ga", 0.6667, 0.6667, 0.1748], ["Ga", 0.8333, 1.0, 0.1748], ["Ga", 0.6667, 0.1667, 0.1748], ["Ga", 0.8333, 0.5, 0.1748], ["Ga", 0.0, 0.8333, 0.1748], ["Ga", 1.0, 0.3333, 0.1748], ["N", 0.0, 0.5, 0.1892], ["N", 0.1667, 0.8333, 0.1892], ["N", 0.0, 0.0, 0.1892], ["N", 0.1667, 0.3333, 0.1892], ["N", 0.3333, 0.6667, 0.1892], ["N", 0.3333, 0.1667, 0.1892], ["N", 0.5, 0.5, 0.1892], ["N", 0.6667, 0.8333, 0.1892], ["N", 0.5, 0.0, 0.1892], ["N", 0.6667, 0.3333, 0.1892], ["N", 0.8333, 0.6667, 0.1892], ["N", 0.8333, 0.1667, 0.1892], ["Ga", 0.0, 0.5, 0.2331], ["Ga", 0.1667, 0.8333, 0.2331], ["Ga", 0.0, 0.0, 0.2331], ["Ga", 0.1667, 0.3333, 0.2331], ["Ga", 0.3333, 0.6667, 0.2331], ["Ga", 0.3333, 0.1667, 0.2331], ["Ga", 0.5, 0.5, 0.2331], ["Ga", 0.6667, 0.8333, 0.2331], ["Ga", 0.5, 0.0, 0.2331], ["Ga", 0.6667, 0.3333, 0.2331], ["Ga", 0.8333, 0.6667, 0.2331], ["Ga", 0.8333, 0.1667, 0.2331], ["N", 0.1667, 0.6667, 0.2474], ["N", 0.3333, 1.0, 0.2474], ["N", 0.1667, 0.1667, 0.2474], ["N", 0.3333, 0.5, 0.2474], ["N", 0.5, 0.8333, 0.2474], ["N", 0.5, 0.3333, 0.2474], ["N", 0.6667, 0.6667, 0.2474], ["N", 0.8333, 1.0, 0.2474], ["N", 0.6667, 0.1667, 0.2474], ["N", 0.8333, 0.5, 0.2474], ["N", 0.0, 0.8333, 0.2474], ["N", 1.0, 0.3333, 0.2474], ["H", 0.3333, 1.0, 0.2703], ["H", 0.1667, 0.1667, 0.2703], ["H", 0.3333, 0.5, 0.2703], ["H", 0.5, 0.8333, 0.2703], ["H", 0.6667, 0.6667, 0.2703], ["H", 0.6667, 0.1667, 0.2703], ["H", 0.8333, 0.5, 0.2703], ["H", 0.0, 0.8333, 0.2703], ["H", 1.0, 0.3333, 0.2703], ["O", 0.9633, 0.0434, 0.8506], ["Hf", 0.1164, 0.1446, 0.7031], ["Hf", 0.3347, 0.3206, 0.93], ["Sc", 0.0978, 0.2588, 0.8609], ["Hf", 0.8438, 0.8397, 0.696], ["O", 0.48, 0.974, 0.671], ["O", 0.2514, 0.4257, 0.842], ["O", 0.4185, 0.4995, 0.9035], ["O", 0.9844, 0.3478, 0.7241], ["O", 0.8789, 0.297, 0.7802], ["O", 0.1359, 0.3098, 0.6725], ["Hf", 0.7706, 0.159, 0.8149], ["O", 0.4629, 0.4931, 0.9583], ["O", 0.6783, 0.691, 0.7226], ["Sc", 0.6378, 0.8129, 0.8062], ["Hf", 0.5641, 0.2377, 0.8734], ["Hf", 0.7838, 0.9337, 0.8721], ["N", 0.3914, 0.056, 0.8527], ["O", 0.735, 0.1283, 0.7307], ["Sc", 0.3771, 0.3494, 0.8236], ["O", 0.7126, 0.4452, 0.782], ["O", 0.8612, 0.1955, 0.9596], ["O", 0.5079, 0.6673, 0.8395], ["O", 0.2407, 0.8985, 0.9019], ["N", 0.5568, 0.4148, 0.8518], ["Hf", 0.3302, 0.7259, 0.7502], ["O", 0.8542, 0.6884, 0.6689], ["O", 0.3089, 0.6492, 0.9601], ["O", 0.4099, 0.2117, 0.9067], ["O", 0.5612, 0.2054, 0.7167], ["N", 0.7473, 0.3263, 0.9027], ["Sc", 0.3878, 0.8768, 0.8724], ["O", 0.4594, 0.7596, 0.7862], ["Hf", 0.5073, 0.3347, 0.6943], ["O", 0.0052, 0.6208, 0.9046], ["N", 0.8329, 0.488, 0.7258], ["O", 0.5136, 0.5052, 0.6715], ["O", 0.0265, 0.3261, 0.8986], ["O", 0.3167, 0.2972, 0.7088], ["O", 0.1884, 0.0262, 0.7194], ["Hf", 0.1771, 0.6959, 0.9316], ["O", 0.3326, 0.1695, 0.96], ["Sc", 0.317, 0.9775, 0.6941], ["Hf", 0.5895, 0.6007, 0.871], ["Hf", 0.7836, 0.6239, 0.7525], ["N", 0.3271, 0.5436, 0.7287], ["N", 0.8283, 0.0229, 0.7925], ["O", 0.6384, 0.7976, 0.9592], ["Hf", 0.7369, 0.4685, 0.8255], ["O", 0.3817, 0.4728, 0.7907], ["N", 0.8291, 0.6664, 0.9587], ["Sc", 0.9069, 0.3921, 0.8698], ["Hf", 0.828, 0.5106, 0.9326], ["O", 0.9399, 0.2699, 0.8414], ["O", 0.2292, 0.1815, 0.8431], ["Hf", 0.9798, 0.6484, 0.6963], ["N", 0.9501, 0.7759, 0.7249], ["N", 0.6648, 0.8319, 0.6735], ["O", 0.5782, 0.1125, 0.7907], ["O", 0.2566, 0.8794, 0.7897], ["Hf", 0.4662, 0.6635, 0.9326], ["Sc", 0.5856, 0.2709, 0.7597], ["Hf", 0.8133, 0.8086, 0.935], ["Hf", 0.1234, 0.8763, 0.754], ["N", 0.9273, 0.5679, 0.8448], ["N", 0.0758, 0.8677, 0.8427], ["O", 0.169, 0.307, 0.9567], ["O", 0.3246, 0.6251, 0.6712], ["O", 0.128, 0.6224, 0.7239], ["N", 0.1729, 0.5836, 0.7848], ["O", 0.0119, 0.5418, 0.9577], ["Hf", 0.6415, 0.9895, 0.695], ["O", 0.5057, 0.8197, 0.7224], ["O", 0.0074, 0.9966, 0.6699], ["O", 0.278, 0.7305, 0.8423], ["N", 0.711, 0.2873, 0.8407], ["O", 0.5228, 0.0412, 0.9599], ["O", 0.4063, 0.228, 0.7879], ["Hf", 0.316, 0.5977, 0.8162], ["O", 0.1586, 0.8134, 0.672], ["O", 0.3523, 0.733, 0.9076], ["O", 0.1228, 0.2351, 0.747], ["O", 0.1581, 0.18, 0.9035], ["Hf", 0.3698, 0.038, 0.934], ["N", 0.7766, 0.7567, 0.8498], ["Hf", 0.3334, 0.3828, 0.75], ["O", 0.2186, 0.8581, 0.9591], ["Hf", 0.1603, 0.4786, 0.6973], ["O", 0.995, 0.4873, 0.6717], ["O", 0.3645, 0.1613, 0.6694], ["O", 0.5274, 0.0545, 0.9033], ["Hf", 0.1895, 0.0277, 0.8704], ["O", 0.6797, 0.3601, 0.6696], ["Hf", 0.9381, 0.9153, 0.8113], ["Hf", 0.7928, 0.3027, 0.701], ["O", 0.7497, 0.6037, 0.9022], ["O", 0.085, 0.9921, 0.7818], ["O", 0.701, 0.3341, 0.9591], ["Hf", 0.7011, 0.1656, 0.931], ["O", 0.955, 0.9917, 0.957], ["N", 0.9787, 0.6734, 0.7769], ["O", 0.9057, 0.0213, 0.7201], ["O", 0.7672, 0.7472, 0.7883], ["Hf", 0.9994, 0.1809, 0.9293], ["Hf", 0.9067, 0.151, 0.7537], ["Hf", 0.9278, 0.7214, 0.8718], ["O", 0.5357, 0.4168, 0.7389], ["Hf", 0.9888, 0.4975, 0.7601], ["O", 0.3015, 0.883, 0.7339], ["Hf", 0.3922, 0.0575, 0.807], ["Hf", 0.5059, 0.6584, 0.699], ["N", 0.7883, 0.1595, 0.6715], ["Sc", 0.1054, 0.7112, 0.8153], ["O", 0.8022, 0.06, 0.9092], ["O", 0.9492, 0.8901, 0.8999], ["O", 0.6386, 0.7694, 0.9028], ["O", 0.6628, 0.9679, 0.8437]]}, "definitions": "The barrier for holes is the channel's valence edge less the insulator's, and that for electrons is the insulator's conduction edge less the channel's. By our own rule, the glass's valence edge passes over one filled level for every 20 anions, which in oxides usually puts it 0.2 to 0.7 eV under the highest, and with nitrogen can put it further. Its conduction edge passes over up to as many empty levels that are spread over fewer than ten atoms.", "run_times": ["r²SCAN and HSE06 on the channel's crystal (4 atoms): 11 s on 16 vCPUs (Intel Xeon).", "melt, quench and vibrations of the glass with PET-MAD, 6 runs (109 atoms): 2,616 to 2,756 s each on 4 vCPUs (AMD EPYC).", "r²SCAN relaxation of the glass in the DFT code, 6 runs (109 atoms): 191 to 831 s each on 16 vCPUs (AMD EPYC, Intel Xeon).", "levels of the glass in the DFT code, once with HSE06 and twice with dielectric-dependent PBE0, 6 runs (109 atoms): 595 to 1,064 s each on 16 vCPUs (AMD EPYC, Intel Xeon).", "melt and quench of the insulator on the channel with PET-MAD, 10 runs (285 atoms): 974 to 1,470 s each on 16 vCPUs (AMD EPYC, Intel Xeon).", "r²SCAN relaxation of the stack in the DFT code, 10 runs (375 atoms): 334 to 789 s each on 16 vCPUs (AMD EPYC, Intel Xeon)."]}